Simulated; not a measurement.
{"formula": "Co2PtSe6", "space_group": "C2/m", "property": "magnetic ground state among collinear orders", "method": {"name": "r²SCAN+rVV10", "program": "dft", "known_error": "On metals of V to Ni other than oxides and halides in our tests, it told rightly whether a magnet has a net moment or is an antiferromagnet in 82 of 96, made strong magnets' net moments 14% too large on average, and gave moments to 13 of 22 that have no magnetic order. Its competing phases and elements may have used any of our builds. Put on one zero, their energies agreed within 0.13 meV per atom in nine of ten, but about one magnetic run in fifty ended in another state."}, "notes": ["The values leave out spin–orbit coupling."], "caution": "Some of these results are doubtful; see the notes after them.", "structure": {"cell": {"a": 14.952, "b": 3.528, "c": 6.882, "beta": 101.61}, "sites": [["Co", "4i", 0.3281, 0, 0.6521], ["Pt", "2a", 0, 0, 0], ["Se", "4i", 0.17, 0, 0.1124], ["Se", "4i", 0.1684, 0, 0.5742], ["Se", "4i", 0.4905, 0, 0.7435]], "relaxed_in": "r²SCAN+rVV10", "starting_structure": "a calculated one from the Alexandria database"}, "values": {"magnetic_order": "none", "kind_of_order_is_decided_in_this_method": true, "net_moment_μB_per_formula_unit": 0.0}, "ground_state": {"method": "r²SCAN+rVV10", "program": "dft", "energy_above_hull_meV_per_atom": 78}, "notes_on_the_results": {"notes": ["Started from a learned potential's guess instead, DFT relaxes the crystal into another form, with space group C2/m and 18.60 Å³ per atom, which is 38 meV per atom lower, and which the energy above the hull doesn't count.", "No lower state came from starting with parallel or opposed spins."]}}